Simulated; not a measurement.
{"formula": "Tl5Sn3Br12", "space_group": "P-62m", "property": "relaxed structure and formation energy", "method": {"name": "r²SCAN+rVV10", "program": "our DFT code"}, "notes": ["A learned potential took the relaxation's first steps, and DFT finished it. No distortion of lower symmetry was looked for, except any that an order of spins or orbitals brings, so the crystal may be unstable against one.", "The values with spin–orbit coupling rest on a further run, with no atom moved. All the others leave it out. In our tests on six compounds, our DFT code and VASP differed by 0.01 eV per atom on average in the coupling's effect on the formation energy.", "The hull is built from a list of measured and predicted phases of these elements, in the same method. Most of those were relaxed by a learned potential and then loosely by DFT, which in a few left the potential's cell as it was.", "Without spin–orbit coupling, which lowers free atoms of Tl, Pb, Bi and Po, the cohesive energy is too high.", "The states at the Fermi level are averaged over about 0.1 eV.", "A label such as Tl1 counts that element's sites, in the structure's order.", "The formation energy is relative to hcp Tl, grey Sn and solid Br₂.", "Our list of phases has no other structure of this formula, so none was compared."], "caution": "Some of these results are doubtful; see the notes after them.", "structure": {"cell": {"a": 13.341, "c": 4.402}, "sites": [["Tl", "2c", "1/3", "2/3", 0], ["Tl", "3f", 0.287, 0, 0], ["Sn", "3g", 0.6728, 0, 0.5], ["Br", "3f", 0.53, 0, 0], ["Br", "3f", 0.8207, 0, 0], ["Br", "6k", 0.2007, 0.4512, 0.5]], "relaxed_in": "r²SCAN+rVV10", "before_relaxation": {"source": "a calculated one from the Alexandria database", "space_group": "P-62m", "cell": {"a": 13.707, "c": 4.496}, "sites": [["Tl", "2c", "1/3", "2/3", 0], ["Tl", "3f", 0.2903, 0, 0], ["Sn", "3g", 0.6725, 0, 0.5], ["Br", "3f", 0.532, 0, 0], ["Br", "3f", 0.816, 0, 0], ["Br", "6k", 0.2022, 0.449, 0.5]]}}, "values": {"formation_energy_eV_per_atom": -0.861, "energy_above_hull_meV_per_atom": 47, "cohesive_energy_eV_per_atom": 2.86, "band_gap_eV": 0.0, "states_at_fermi_level_per_eV_per_atom": 0.38, "unenhanced_sommerfeld_coefficient_mJ_per_K2_per_mol_of_atoms": 0.91, "density_g_per_cm3": 5.72, "volume_Å3_per_atom": 33.92, "magnetic_order": "none", "formation_energy_with_spin_orbit_eV_per_atom": -0.812, "band_gap_with_spin_orbit_eV": 0.0, "states_at_fermi_level_with_spin_orbit_per_eV_per_atom": 0.39, "dimensions_of_bonding": 3, "is_polar": false, "nearest_neighbours_Å": {"Sn–Br": 2.89, "Tl–Br": 3.24}, "neighbours": {"Tl1": "9 Br (6 at 3.34 and 3 at 3.87 Å)", "Tl2": "7 Br (1 at 3.24, 4 at 3.31 and 2 at 3.35 Å)", "Sn": "6 Br (2 at 2.89, 2 at 2.91 and 2 at 2.96 Å) [SnBr₆ octahedron, angles 83 to 98°]", "Br1": "2 Sn at 2.91 Å (98° apart) and 3 Tl (1 at 3.24 and 2 at 3.87 Å)", "Br2": "2 Sn at 2.96 Å (96° apart) and 2 Tl at 3.35 Å", "Br3": "1 Sn at 2.89 Å and 4 Tl (2 at 3.31 and 2 at 3.34 Å)"}, "lowest_mixture_of_other_formulas": [{"formula": "Tl3SnBr5", "space_group": "P2_12_12_1", "share_of_atoms": 0.495, "formation_energy_eV_per_atom": -0.927, "structure_is_by_analogy": true}, {"formula": "TlSn2Br5", "space_group": "I4/mcm", "share_of_atoms": 0.28, "formation_energy_eV_per_atom": -0.884, "structure_is_from": "the Materials Project"}, {"formula": "Tl2SnBr6", "space_group": "P2_1/c", "share_of_atoms": 0.225, "formation_energy_eV_per_atom": -0.897, "structure_is_from": "Alexandria"}], "energy_above_that_mixture_meV_per_atom": 47}, "notes_on_the_results": {"notes": ["Through its 9 Br, Tl1 shares faces with 5 Tl, edges with 6 Sn, and corners with 9 Tl. Through its 7 Br, Tl2 shares faces with 2 Tl, edges with 2 Tl and 4 Sn, and corners with 6 Tl and 2 Sn. Through its 6 Br, Sn shares edges with 8 Tl and 2 Sn, and corners with 2 Tl.", "The relaxed crystal is itself among the listed phases, one from Alexandria.", "No moments survive from a start with parallel spins.", "In our runs, under 1% of the halogen-rich crystals that began from a measured structure were metals without moments. So the real crystal may distort, split its valences or take moments, and have a gap, though HSE06 seldom opened one in such a metal's own structure."], "on_the_method": {"known_error": "On compounds with a large volume per atom in our tests, it missed measured formation enthalpies by 0.06 eV per atom and volumes by 1.7% on average. Its competing phases and elements may have used any of our builds. Put on one zero, their energies agreed within 0.13 meV per atom in nine of ten, but about one magnetic run in fifty ended in another state."}}, "run_times": {"relaxation_and_ground_state": ["The learned potential PET-MAD, first guess at the structure, which DFT may not use (20 atoms): 14 s on 4 vCPUs (AMD EPYC).", "Our DFT code, r²SCAN+rVV10 single point, 2 runs (20 atoms): 40 s (63 k-points, light settings) and 65 s (24 k-points, spin-polarised) on 4 vCPUs (Intel Xeon).", "Our DFT code, r²SCAN+rVV10 single point (20 atoms, 63 k-points, spin-polarised, light settings): 25 s on 16 vCPUs (Intel Xeon).", "Our DFT code, r²SCAN+rVV10 relaxation, 2 runs (20 atoms): 24 s (176 k-points, 2 steps) and 47 s (81 k-points, 6 steps) on 16 vCPUs.", "Our DFT code, r²SCAN+rVV10 single point with band energies (20 atoms, 81 k-points, bands at 64 k-points): 35 s on 16 vCPUs (Intel Xeon).", "Our DFT code, r²SCAN+rVV10 single point with density of states (20 atoms, 63 k-points, 504-point k-mesh for the density of states): 61 s on 16 vCPUs (Intel Xeon).", "Our DFT code, r²SCAN+rVV10+SOC single point with density of states (20 atoms, 63 k-points, 504-point k-mesh for the density of states): 1.9 min on 16 vCPUs (Intel Xeon).", "Together these used 89 vCPU-minutes."]}}